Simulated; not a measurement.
{"material": "Eu on AlGaAs₂(110)", "family": "semiconductors under one contact", "design": {"semiconductor": "AlGaAs2", "face": "(110)", "contact": "Eu"}, "name": "Eu on AlGaAs₂(110)", "semiconductor": "AlGaAs2", "semiconductor_face": "(110)", "contact": "Eu", "contact_structure": "bcc", "contact_space_group": "Im-3m", "spin": "parallel moments", "terminating_element": null, "segregated_element": null, "method": "Periodic cells of alternating semiconductor and contact, each with two interfaces and its own orientation of the contact, which takes the strain. The learned potential PET-MAD chose each cell's endings and arrangement. Our DFT code then relaxed all but the semiconductor's middle in r²SCAN (PAW, 480 eV). A barrier joins r²SCAN's Fermi level to the bulk's HSE06 band edges through the electrostatic potential in that middle, with spin–orbit coupling in the valence edge. It and the interface energy are means of the cell's two interfaces. The interface energy is against the bulk semiconductor and the strained contact, whose strain energy is the learned potential's, at the chemical potentials given, which are in the middle of any range that is left free, and against the pure element for any added atoms. That with no reservoir has each cell at the potentials that favour it least, of those that the two crystals allow with the difference between the two mixed elements held as given. A relaxation has settled once its forces are under 0.12 eV/Å and the next step promises under 0.03 eV, or once they are under 0.35 eV/Å and two steps have gained under 0.03 eV.", "check_against_measurements": {"summary": "The calculated electron barriers were compared with 84 published values, for cleanly laid metals and a few silicides on 16 semiconductors, and their difference between two semiconductors under one contact was 0.42 eV off (root mean square), or 0.38 eV without two partly finished cases. Diamond, SiC, GaN and ZnO were then set aside, as their barriers had been 0.6 to 1.2 eV off in separate checks of changing the contact, and on the other eleven it was 0.30 eV off, against 0.58 eV for predicting none, with barriers that were 0.16 eV too low on average, and nearly 0.4 eV on ZnS, ZnTe and CdTe. The difference between two contacts on one III–V crystal was worse than predicting none, and so was that between two nitrides or other such compounds on Si or Ge. On Ge, counting a later comparison, six of the seven contacts that were calculated under 0.35 eV measure 0.49 to 0.60. The ordered alloys, InAs, GaSb, AlSb, AlP, BP, BAs, BeTe, CdSe, the polar faces of CdS, compound contacts on any of these but Si and Ge, hole barriers, interface energies and the effect of changing the face are unchecked.", "properties": {"electron barrier": {"bar": "missed, with an error in a change of 0.42 eV, against a bar of 0.40 and 1.50 for predicting no change, once two partly finished cases are counted", "least_change_taken_as_resolved": "0.45 eV"}}, "failed": {"a barrier's change between two contacts on one III–V crystal": "an error in a change of 0.22 eV, against a bar of 0.40 and 0.17 for predicting no change", "a barrier's change between two nitrides or other such compounds on Si or Ge": "an error in a change of 0.36 eV, against a bar of 0.40 and 0.26 for predicting no change"}}, "notes": ["arsenic's chemical potential is against its layers as r²SCAN relaxed them, which lie much further apart than in grey arsenic", "every interface is clean and at 0 K; the search lets the outer 3 to 4 Å of each crystal mix, which for a reactive metal can take up most or all of the contact, as that may be only 11 Å thick", "the search is short and can miss the lowest arrangement, and the barriers have no image lowering or band bending", "the k-mesh is shifted to leave out the zone's centre, so states at a band's very edge aren't sampled; a negative barrier means that the Fermi level lies in the band, and its size is rough", "VASP supplied the band edges' small steps from the k-mesh to the true extrema, and the spin–orbit shift", "the learned potential was given Sr in place of Eu", "the two mixed elements' chemical potentials differ as the energies of formation of AlAs and GaAs do, or as nearly as the contact allows", "the learned potential has no spin; in r²SCAN the moments were set parallel and no other order was tried, though the real crystal may be antiferromagnetic or nonmagnetic", "AlGaAs₂ is an ordered crystal, which stands for the alloy with equal parts", "a parent compound's calculated gap is 0.2 to 0.4 eV too narrow, so this crystal's is probably narrower than the real alloy's"], "caution": "Some of these results are doubtful; see the notes after them.", "electron_barrier_eV": 0.66, "hole_barrier_eV": 1.07, "hse06_band_gap_eV": 1.74, "interface_energy_J_per_m2": -2.5, "interface_energy_with_no_reservoir_J_per_m2": -2.27, "values_are": "means over the cells", "cells_without_a_result": 0, "barrier_standard_error_eV": 0.1, "barrier_standard_error_is": "from the 0.14 eV by which such a contact's cells usually scatter", "chemical_potentials_against_the_elements_eV": {"Al": -0.79, "Ga": -0.45, "As": -0.45, "Eu": 0.0}, "cells": [{"contact_face": "(310)", "contact_strains_percent": [4.1, -6.8], "area_angstrom2": 91.0, "formula": "Al24As53Eu27Ga24", "electron_barrier_eV": 0.63, "hole_barrier_eV": 1.11, "interface_energy_J_per_m2": -2.6, "depth_of_the_deepest_atom_whose_bonding_differs_from_the_bulks_angstrom": 4.0, "k_mesh": [4, 2, 1], "largest_force_eV_per_angstrom": 0.058, "relaxation_settled": true, "thickest_mixed_layer_angstrom": 8.3, "contact_atoms": 27, "contact_atoms_over_3.6_angstrom_from_the_semiconductors": 0, "structure_from_the_learned_potential": {"lattice_angstrom": [[4.015, 5.667, 0.0], [-12.044, 5.667, 0.0], [-4.335, 0.256, 37.225]], "species": ["As", "As", "Eu", "Al", "Eu", "Eu", "As", "As", "As", "Eu", "Eu", "As", "As", "Ga", "Eu", "Ga", "Eu", "Eu", "As", "As", "Al", "Al", "Eu", "Ga", "Ga", "Al", "Al", "Al", "Al", "As", "As", "As", "As", "Ga", "As", "Ga", "As", "Ga", "As", "Ga", "As", "Al", "Al", "Al", "Al", "As", "As", "As", "As", "Ga", "As", "Ga", "As", "Ga", "As", "Ga", "As", "Al", "Al", "Al", "Al", "As", "As", "As", "As", "Ga", "As", "Ga", "As", "Ga", "As", "Ga", "As", "Al", "Al", "Al", "Al", "As", "As", "As", "As", "Ga", "As", "Ga", "As", "Ga", "As", "Ga", "As", "As", "Al", "As", "As", "Al", "As", "Al", "Al", "Ga", "Ga", "Ga", "As", "Ga", "As", "Eu", "Eu", "Eu", "Al", "As", "Eu", "As", "As", "As", "Eu", "Eu", "Eu", "Eu", "Eu", "As", "As", "Eu", "Eu", "Eu", "Eu", "Eu", "Eu", "Eu", "Eu", "Eu"], "cartesian_positions_angstrom": [[0.3, 3.742, -18.309], [-7.565, 9.404, -16.533], [1.694, 3.731, -15.479], [-5.116, 5.458, -15.02], [-1.06, 7.57, -14.818], [-9.082, 5.07, -15.008], [-4.177, 7.813, -14.864], [-2.971, 4.419, -14.299], [0.983, 5.639, -13.427], [-1.171, 2.228, -13.539], [-7.077, 7.864, -13.591], [-6.632, 4.894, -12.924], [-10.148, 7.303, -12.883], [-4.414, 3.971, -12.294], [-3.348, 7.556, -11.91], [0.011, 7.158, -11.629], [0.584, 4.024, -10.947], [-7.918, 11.162, -10.963], [-6.291, 8.433, -10.641], [-1.858, 2.162, -10.431], [-9.049, 7.367, -10.562], [-2.926, 4.444, -10.284], [-5.938, 5.585, -9.845], [-1.33, 6.286, -9.732], [-8.866, 4.845, -10.213], [-1.9, 8.179, -8.145], [2.11, 2.864, -8.108], [-6.16, 8.677, -8.009], [-1.931, 2.824, -8.001], [-4.024, 4.125, -7.993], [-0.026, 4.391, -8.06], [-8.08, 10.144, -8.077], [-7.946, 4.08, -7.999], [-8.029, 5.667, -6.022], [-6.022, 7.089, -6.022], [-4.015, 5.667, -6.022], [-2.007, 7.089, -6.022], [4.015, 5.667, -6.022], [-10.037, 7.089, -6.022], [0.0, 5.667, -6.022], [-2.007, 1.422, -6.022], [-6.022, 8.5, -4.015], [-6.022, 2.833, -4.015], [2.007, 2.833, -4.015], [-2.007, 2.833, -4.015], [-8.029, 4.245, -4.015], [-4.015, 4.245, -4.015], [-8.029, 9.911, -4.015], [0.0, 4.245, -4.015], [-8.029, 5.667, -2.007], [-6.022, 7.089, -2.007], [-4.015, 5.667, -2.007], [-2.007, 7.089, -2.007], [4.015, 5.667, -2.007], [-10.037, 7.089, -2.007], [0.0, 5.667, -2.007], [-2.007, 1.422, -2.007], [-6.022, 8.5, 0.0], [-6.022, 2.833, 0.0], [-10.037, 8.5, 0.0], [-2.007, 2.833, 0.0], [-8.029, 4.245, 0.0], [-4.015, 4.245, 0.0], [-8.029, 9.911, 0.0], [0.0, 4.245, 0.0], [-8.029, 5.667, 2.007], [-6.022, 7.089, 2.007], [-4.015, 5.667, 2.007], [-2.007, 7.089, 2.007], [4.015, 5.667, 2.007], [-10.037, 7.089, 2.007], [0.0, 5.667, 2.007], [-2.007, 1.422, 2.007], [-6.022, 8.5, 4.015], [-6.022, 2.833, 4.015], [-10.037, 8.5, 4.015], [-2.007, 2.833, 4.015], [-8.029, 4.245, 4.015], [-4.015, 4.245, 4.015], [-8.029, 9.911, 4.015], [0.0, 4.245, 4.015], [-8.029, 5.667, 6.022], [-6.022, 7.089, 6.022], [-4.015, 5.667, 6.022], [-2.007, 7.089, 6.022], [4.015, 5.667, 6.022], [-10.037, 7.089, 6.022], [0.0, 5.667, 6.022], [-2.007, 1.422, 6.022], [-0.056, 4.392, 8.036], [-1.787, 2.687, 8.041], [-8.098, 10.05, 8.132], [-3.945, 4.176, 8.126], [-10.058, 8.566, 7.978], [-8.026, 4.24, 8.196], [-6.065, 8.523, 8.034], [-1.989, 8.329, 8.156], [-0.746, 0.962, 9.875], [-1.012, 6.333, 9.498], [-3.608, 6.008, 9.808], [-10.21, 7.328, 10.108], [-8.207, 5.852, 10.168], [-5.981, 7.129, 10.118], [1.116, 4.499, 10.967], [-3.21, 2.837, 10.872], [-7.268, 9.82, 11.154], [-1.775, 5.761, 11.84], [-1.123, 3.696, 13.021], [-5.72, 5.128, 12.5], [-8.708, 5.211, 12.767], [-1.182, 7.81, 13.262], [3.094, 4.153, 13.786], [-10.852, 7.4, 13.289], [-2.445, 1.215, 14.25], [-4.043, 8.025, 12.398], [-6.245, 9.703, 15.14], [-2.144, 5.503, 15.188], [-5.049, 6.61, 15.064], [-11.029, 6.769, 16.746], [-8.031, 6.737, 15.805], [1.898, 4.181, 16.594], [-5.528, 3.535, 16.184], [-6.832, 10.194, 18.97], [-1.326, 2.58, 18.236], [-4.586, 6.93, 18.05], [-9.725, 7.789, 19.687], [-0.687, 6.538, 19.19], [-6.904, 4.568, 20.0]]}, "structure_relaxed_in_r2scan": {"lattice_angstrom": [[4.015, 5.667, 0.0], [-12.044, 5.667, 0.0], [-3.879, 0.386, 36.036]], "species": ["As", "As", "Eu", "Al", "Eu", "Eu", "As", "As", "As", "Eu", "Eu", "As", "As", "Ga", "Eu", "Ga", "Eu", "Eu", "As", "As", "Al", "Al", "Eu", "Ga", "Ga", "Al", "Al", "Al", "Al", "As", "As", "As", "As", "Ga", "As", "Ga", "As", "Ga", "As", "Ga", "As", "Al", "Al", "Al", "Al", "As", "As", "As", "As", "Ga", "As", "Ga", "As", "Ga", "As", "Ga", "As", "Al", "Al", "Al", "Al", "As", "As", "As", "As", "Ga", "As", "Ga", "As", "Ga", "As", "Ga", "As", "Al", "Al", "Al", "Al", "As", "As", "As", "As", "Ga", "As", "Ga", "As", "Ga", "As", "Ga", "As", "As", "Al", "As", "As", "Al", "As", "Al", "Al", "Ga", "Ga", "Ga", "As", "Ga", "As", "Eu", "Eu", "Eu", "Al", "As", "Eu", "As", "As", "As", "Eu", "Eu", "Eu", "Eu", "Eu", "As", "As", "Eu", "Eu", "Eu", "Eu", "Eu", "Eu", "Eu", "Eu", "Eu"], "cartesian_positions_angstrom": [[0.11, 3.932, -17.979], [-7.65, 9.527, -16.581], [1.658, 3.574, -15.262], [-5.188, 5.322, -14.647], [-1.07, 7.312, -14.661], [-9.503, 5.02, -14.748], [-4.37, 7.798, -14.771], [-2.932, 4.617, -13.872], [1.069, 5.572, -13.311], [-1.237, 2.234, -13.523], [-7.24, 7.65, -13.375], [-6.892, 4.794, -12.524], [-10.319, 7.284, -12.796], [-4.592, 3.844, -12.104], [-3.357, 7.435, -11.963], [0.031, 7.076, -11.568], [0.513, 3.932, -10.931], [-7.985, 11.007, -10.962], [-6.082, 8.461, -10.677], [-1.854, 2.139, -10.415], [-9.326, 7.3, -10.486], [-2.995, 4.423, -10.237], [-5.896, 5.675, -9.697], [-1.355, 6.247, -9.686], [-8.73, 4.848, -10.364], [-1.921, 8.197, -8.145], [2.088, 2.877, -8.115], [-6.108, 8.71, -8.051], [-1.926, 2.817, -8.008], [-4.025, 4.104, -7.94], [-0.039, 4.405, -8.07], [-8.072, 10.11, -8.062], [-7.911, 4.119, -8.009], [-8.029, 5.667, -6.022], [-6.022, 7.089, -6.022], [-4.015, 5.667, -6.022], [-2.007, 7.089, -6.022], [4.015, 5.667, -6.022], [-10.037, 7.089, -6.022], [0.0, 5.667, -6.022], [-2.007, 1.422, -6.022], [-6.022, 8.5, -4.015], [-6.022, 2.833, -4.015], [2.007, 2.833, -4.015], [-2.007, 2.833, -4.015], [-8.029, 4.245, -4.015], [-4.015, 4.245, -4.015], [-8.029, 9.911, -4.015], [0.0, 4.245, -4.015], [-8.029, 5.667, -2.007], [-6.022, 7.089, -2.007], [-4.015, 5.667, -2.007], [-2.007, 7.089, -2.007], [4.015, 5.667, -2.007], [-10.037, 7.089, -2.007], [0.0, 5.667, -2.007], [-2.007, 1.422, -2.007], [-6.022, 8.5, 0.0], [-6.022, 2.833, 0.0], [-10.037, 8.5, 0.0], [-2.007, 2.833, 0.0], [-8.029, 4.245, 0.0], [-4.015, 4.245, 0.0], [-8.029, 9.911, 0.0], [0.0, 4.245, 0.0], [-8.029, 5.667, 2.007], [-6.022, 7.089, 2.007], [-4.015, 5.667, 2.007], [-2.007, 7.089, 2.007], [4.015, 5.667, 2.007], [-10.037, 7.089, 2.007], [0.0, 5.667, 2.007], [-2.007, 1.422, 2.007], [-6.022, 8.5, 4.015], [-6.022, 2.833, 4.015], [-10.037, 8.5, 4.015], [-2.007, 2.833, 4.015], [-8.029, 4.245, 4.015], [-4.015, 4.245, 4.015], [-8.029, 9.911, 4.015], [0.0, 4.245, 4.015], [-8.029, 5.667, 6.022], [-6.022, 7.089, 6.022], [-4.015, 5.667, 6.022], [-2.007, 7.089, 6.022], [4.015, 5.667, 6.022], [-10.037, 7.089, 6.022], [0.0, 5.667, 6.022], [-2.007, 1.422, 6.022], [-0.042, 4.398, 8.055], [-1.78, 2.702, 8.057], [-8.096, 10.046, 8.128], [-3.917, 4.165, 8.088], [-10.067, 8.575, 7.992], [-8.005, 4.228, 8.164], [-6.061, 8.534, 8.027], [-1.937, 8.352, 8.16], [-0.785, 0.938, 9.887], [-1.044, 6.366, 9.538], [-3.687, 5.866, 9.897], [-10.26, 7.324, 10.098], [-8.262, 5.825, 10.163], [-6.027, 7.132, 10.071], [1.049, 4.515, 10.977], [-3.215, 2.776, 10.884], [-7.338, 9.745, 11.131], [-1.884, 5.69, 11.837], [-1.146, 3.653, 12.983], [-5.824, 5.078, 12.275], [-8.778, 5.142, 12.7], [-1.201, 7.744, 13.142], [3.027, 4.006, 13.656], [-10.938, 7.346, 13.157], [-2.41, 1.136, 14.17], [-4.064, 7.977, 12.267], [-6.336, 9.733, 15.046], [-2.32, 5.454, 15.13], [-5.162, 6.63, 14.716], [-11.183, 6.714, 16.272], [-8.14, 6.845, 15.334], [1.829, 4.198, 16.496], [-5.701, 3.675, 15.75], [-6.934, 9.768, 18.832], [-1.344, 2.434, 17.772], [-4.463, 7.193, 17.556], [-9.894, 7.452, 18.948], [-0.806, 6.844, 18.57], [-6.824, 4.648, 19.174]]}}, {"contact_face": "(100)", "contact_strains_percent": [0.9, -5.0], "area_angstrom2": 113.8, "formula": "Al33As73Eu37Ga32", "electron_barrier_eV": 0.7, "hole_barrier_eV": 1.04, "interface_energy_J_per_m2": -2.39, "k_mesh": [4, 2, 1], "largest_force_eV_per_angstrom": 0.169, "relaxation_settled": false, "thickest_mixed_layer_angstrom": 6.9, "contact_atoms": 37, "contact_atoms_over_3.6_angstrom_from_the_semiconductors": 2, "structure_from_the_learned_potential": {"lattice_angstrom": [[-8.029, 5.667, 0.0], [-4.015, -11.333, 0.0], [-0.245, -0.237, 42.753]], "species": ["As", "As", "As", "Eu", "As", "Eu", "Eu", "Eu", "Eu", "Eu", "As", "Al", "As", "Eu", "Al", "Eu", "As", "Al", "As", "Eu", "Eu", "Eu", "Eu", "As", "As", "As", "As", "Ga", "Ga", "Ga", "Ga", "Ga", "Al", "Al", "Al", "Al", "Al", "As", "As", "As", "As", "As", "Ga", "As", "Ga", "As", "Ga", "As", "Ga", "As", "Ga", "As", "Al", "Al", "Al", "Al", "Al", "As", "As", "As", "As", "As", "Ga", "As", "Ga", "As", "Ga", "As", "Ga", "As", "Ga", "As", "Al", "Al", "Al", "Al", "Al", "As", "As", "As", "As", "As", "Ga", "As", "Ga", "As", "Ga", "As", "Ga", "As", "Ga", "As", "Al", "Al", "Al", "Al", "Al", "As", "As", "As", "As", "As", "Ga", "As", "Ga", "As", "Ga", "As", "Ga", "As", "Ga", "As", "As", "As", "As", "As", "As", "Al", "Al", "Al", "Al", "Al", "Ga", "Ga", "Ga", "Ga", "Ga", "As", "As", "As", "As", "As", "Al", "Al", "As", "As", "As", "Al", "Al", "As", "Al", "Eu", "Eu", "Eu", "As", "As", "As", "Eu", "Eu", "Ga", "Eu", "Eu", "Ga", "As", "Eu", "Eu", "Eu", "As", "Eu", "As", "Eu", "As", "Eu", "Eu", "Eu", "Eu", "Eu", "Eu", "Eu", "Eu", "Eu", "Eu", "Eu", "Eu", "Eu"], "cartesian_positions_angstrom": [[-10.872, -5.24, -18.828], [-3.82, -3.83, -15.909], [-9.63, -2.15, -16.037], [-5.061, 2.784, -15.74], [-2.057, 1.732, -15.723], [-8.801, 0.771, -15.624], [-11.102, -4.82, -15.648], [-4.742, -6.81, -15.506], [-2.563, -1.216, -15.168], [-6.849, -3.314, -15.093], [-7.488, 3.987, -13.848], [-5.784, -0.235, -14.101], [-10.087, -1.564, -13.661], [-3.219, 1.832, -12.905], [-6.789, 1.847, -12.844], [-3.503, -4.346, -12.837], [-6.526, -5.914, -13.027], [-8.054, -0.501, -12.691], [-4.109, -1.249, -12.377], [-1.132, -1.382, -11.137], [-6.771, -3.076, -11.24], [-4.042, -7.685, -11.2], [-9.128, -6.687, -11.438], [-6.108, 1.62, -10.283], [-9.836, -4.024, -10.251], [-1.972, -4.158, -10.142], [-2.079, 1.504, -10.184], [-8.082, -0.058, -10.185], [-4.181, 0.054, -10.163], [-4.47, -4.761, -9.7], [-3.905, -10.342, -8.842], [-7.761, -4.869, -9.012], [-2.065, -2.873, -8.053], [-10.094, -2.773, -8.065], [-6.064, 2.833, -8.058], [-5.939, -8.525, -8.042], [-6.023, -2.979, -8.06], [-4.069, -1.383, -8.117], [-7.994, -1.4, -8.083], [-4.078, -6.882, -8.161], [-8.052, 4.241, -8.085], [-8.028, -7.13, -8.064], [-8.029, -5.667, -6.022], [-6.022, 1.422, -6.022], [-8.029, 0.0, -6.022], [-10.037, -4.245, -6.022], [-4.015, -5.667, -6.022], [-6.022, -9.911, -6.022], [-4.015, 0.0, -6.022], [-6.022, -4.245, -6.022], [0.0, 0.0, -6.022], [-2.007, -4.245, -6.022], [-6.022, 2.833, -4.015], [-10.037, -2.833, -4.015], [-6.022, -8.5, -4.015], [-6.022, -2.833, -4.015], [-2.007, -2.833, -4.015], [-8.029, -7.089, -4.015], [-8.029, -1.422, -4.015], [-4.015, -7.089, -4.015], [-4.015, -1.422, -4.015], [-8.029, 4.245, -4.015], [-8.029, -5.667, -2.007], [-6.022, 1.422, -2.007], [-8.029, 0.0, -2.007], [-10.037, -4.245, -2.007], [-4.015, -5.667, -2.007], [-6.022, -9.911, -2.007], [-4.015, 0.0, -2.007], [-6.022, -4.245, -2.007], [0.0, 0.0, -2.007], [-2.007, -4.245, -2.007], [-6.022, 2.833, 0.0], [-10.037, -2.833, 0.0], [-6.022, -8.5, 0.0], [-6.022, -2.833, 0.0], [-2.007, -2.833, 0.0], [-8.029, -7.089, 0.0], [-8.029, -1.422, 0.0], [-4.015, -7.089, 0.0], [-4.015, -1.422, 0.0], [-8.029, 4.245, 0.0], [-8.029, -5.667, 2.007], [-6.022, 1.422, 2.007], [-8.029, 0.0, 2.007], [-10.037, -4.245, 2.007], [-4.015, -5.667, 2.007], [-6.022, -9.911, 2.007], [-4.015, 0.0, 2.007], [-6.022, -4.245, 2.007], [0.0, 0.0, 2.007], [-2.007, -4.245, 2.007], [-6.022, 2.833, 4.015], [-10.037, -2.833, 4.015], [-6.022, -8.5, 4.015], [-6.022, -2.833, 4.015], [-2.007, -2.833, 4.015], [-8.029, -7.089, 4.015], [-8.029, -1.422, 4.015], [-4.015, -7.089, 4.015], [-4.015, -1.422, 4.015], [-8.029, 4.245, 4.015], [-8.029, -5.667, 6.022], [-6.022, 1.422, 6.022], [-8.029, 0.0, 6.022], [-10.037, -4.245, 6.022], [-4.015, -5.667, 6.022], [-6.022, -9.911, 6.022], [-4.015, 0.0, 6.022], [-6.022, -4.245, 6.022], [0.0, 0.0, 6.022], [-2.007, -4.245, 6.022], [-8.055, 4.234, 7.963], [-4.048, -1.433, 8.028], [-8.008, -7.123, 8.028], [-8.051, -1.486, 8.039], [-3.965, -7.061, 8.056], [-6.05, 2.856, 7.961], [-5.947, -8.484, 8.019], [-2.024, -2.867, 8.045], [-6.044, -2.887, 8.088], [-10.05, -2.903, 8.094], [-4.0, 0.173, 9.863], [-8.033, -0.083, 10.023], [-8.124, -5.77, 10.036], [-8.037, 5.467, 10.058], [-4.036, -5.715, 10.118], [-6.165, 1.498, 9.992], [-1.917, 1.43, 10.028], [-1.971, -4.224, 10.166], [-6.037, -4.274, 10.216], [-10.067, -4.27, 10.218], [-6.772, 3.587, 11.403], [-1.496, -2.073, 11.477], [-3.738, -1.11, 11.897], [-8.38, -7.419, 12.078], [-4.041, -7.116, 12.157], [-5.542, -2.664, 12.143], [-6.113, -8.603, 12.113], [-7.818, -1.334, 12.219], [-9.972, -2.88, 12.409], [-7.496, -4.879, 13.126], [-5.626, 1.088, 13.007], [-2.043, -4.962, 13.43], [-8.147, 3.153, 13.536], [-4.989, -3.695, 14.414], [-2.228, 1.718, 14.455], [-11.305, -5.257, 14.424], [-2.987, -1.315, 14.79], [-8.046, -7.636, 14.93], [-4.862, -6.909, 15.079], [-7.527, -1.886, 15.258], [-4.576, 1.397, 15.948], [-9.287, 0.346, 16.859], [-7.4, 2.816, 16.588], [-4.239, -4.164, 17.532], [-8.042, -6.104, 17.742], [-11.144, -5.56, 17.537], [-1.879, 1.401, 17.757], [-7.173, -3.149, 18.059], [-10.206, -2.534, 18.0], [-5.071, -7.037, 18.11], [-5.959, -0.394, 18.118], [-5.158, -7.157, 21.043], [-11.174, -5.642, 20.73], [-5.005, 2.028, 21.142], [-3.105, -1.511, 21.055], [-9.154, 0.604, 20.204], [-6.968, -3.189, 21.022], [-8.172, -6.207, 23.866], [-1.99, 1.257, 24.035], [-8.048, 3.002, 23.764], [-5.881, -0.762, 24.572], [-3.98, -4.405, 23.902], [-10.062, -2.554, 23.77]]}, "structure_relaxed_in_r2scan": {"lattice_angstrom": [[-8.029, 5.667, 0.0], [-4.015, -11.333, 0.0], [-0.23, -0.41, 40.682]], "species": ["As", "As", "As", "Eu", "As", "Eu", "Eu", "Eu", "Eu", "Eu", "As", "Al", "As", "Eu", "Al", "Eu", "As", "Al", "As", "Eu", "Eu", "Eu", "Eu", "As", "As", "As", "As", "Ga", "Ga", "Ga", "Ga", "Ga", "Al", "Al", "Al", "Al", "Al", "As", "As", "As", "As", "As", "Ga", "As", "Ga", "As", "Ga", "As", "Ga", "As", "Ga", "As", "Al", "Al", "Al", "Al", "Al", "As", "As", "As", "As", "As", "Ga", "As", "Ga", "As", "Ga", "As", "Ga", "As", "Ga", "As", "Al", "Al", "Al", "Al", "Al", "As", "As", "As", "As", "As", "Ga", "As", "Ga", "As", "Ga", "As", "Ga", "As", "Ga", "As", "Al", "Al", "Al", "Al", "Al", "As", "As", "As", "As", "As", "Ga", "As", "Ga", "As", "Ga", "As", "Ga", "As", "Ga", "As", "As", "As", "As", "As", "As", "Al", "Al", "Al", "Al", "Al", "Ga", "Ga", "Ga", "Ga", "Ga", "As", "As", "As", "As", "As", "Al", "Al", "As", "As", "As", "Al", "Al", "As", "Al", "Eu", "Eu", "Eu", "As", "As", "As", "Eu", "Eu", "Ga", "Eu", "Eu", "Ga", "As", "Eu", "Eu", "Eu", "As", "Eu", "As", "Eu", "As", "Eu", "Eu", "Eu", "Eu", "Eu", "Eu", "Eu", "Eu", "Eu", "Eu", "Eu", "Eu", "Eu"], "cartesian_positions_angstrom": [[-10.835, -5.138, -17.952], [-4.09, -3.776, -15.456], [-9.873, -1.903, -15.825], [-4.858, 2.882, -15.422], [-1.873, 1.767, -14.982], [-9.066, 0.937, -15.287], [-10.896, -4.642, -14.936], [-4.94, -6.705, -15.208], [-2.756, -1.121, -15.099], [-7.041, -3.005, -15.05], [-7.781, 3.726, -14.276], [-5.786, -0.236, -14.071], [-10.282, -1.436, -13.478], [-3.499, 1.674, -12.531], [-6.844, 1.838, -12.901], [-3.46, -4.314, -12.58], [-7.854, -5.769, -14.302], [-8.074, -0.524, -12.659], [-4.251, -1.329, -12.269], [-1.285, -1.771, -11.55], [-6.946, -3.106, -11.237], [-3.827, -7.9, -11.006], [-9.441, -6.618, -11.82], [-6.032, 1.697, -10.294], [-9.704, -4.076, -10.058], [-2.063, -4.265, -10.002], [-1.903, 1.421, -10.076], [-8.044, 0.046, -10.179], [-4.115, -0.007, -10.051], [-4.795, -4.974, -9.852], [-3.682, -11.225, -10.079], [-7.432, -5.484, -9.595], [-1.993, -2.845, -8.052], [-9.974, -2.749, -8.021], [-6.088, 2.84, -8.059], [-6.012, -8.543, -8.025], [-5.96, -3.019, -8.111], [-4.039, -1.427, -8.048], [-7.912, -1.402, -8.096], [-4.091, -6.974, -8.119], [-8.039, 4.298, -8.04], [-8.046, -7.17, -7.957], [-8.029, -5.667, -6.022], [-6.022, 1.422, -6.022], [-8.029, 0.0, -6.022], [-10.037, -4.245, -6.022], [-4.015, -5.667, -6.022], [-6.022, -9.911, -6.022], [-4.015, 0.0, -6.022], [-6.022, -4.245, -6.022], [0.0, 0.0, -6.022], [-2.007, -4.245, -6.022], [-6.022, 2.833, -4.015], [-10.037, -2.833, -4.015], [-6.022, -8.5, -4.015], [-6.022, -2.833, -4.015], [-2.007, -2.833, -4.015], [-8.029, -7.089, -4.015], [-8.029, -1.422, -4.015], [-4.015, -7.089, -4.015], [-4.015, -1.422, -4.015], [-8.029, 4.245, -4.015], [-8.029, -5.667, -2.007], [-6.022, 1.422, -2.007], [-8.029, 0.0, -2.007], [-10.037, -4.245, -2.007], [-4.015, -5.667, -2.007], [-6.022, -9.911, -2.007], [-4.015, 0.0, -2.007], [-6.022, -4.245, -2.007], [0.0, 0.0, -2.007], [-2.007, -4.245, -2.007], [-6.022, 2.833, 0.0], [-10.037, -2.833, 0.0], [-6.022, -8.5, 0.0], [-6.022, -2.833, 0.0], [-2.007, -2.833, 0.0], [-8.029, -7.089, 0.0], [-8.029, -1.422, 0.0], [-4.015, -7.089, 0.0], [-4.015, -1.422, 0.0], [-8.029, 4.245, 0.0], [-8.029, -5.667, 2.007], [-6.022, 1.422, 2.007], [-8.029, 0.0, 2.007], [-10.037, -4.245, 2.007], [-4.015, -5.667, 2.007], [-6.022, -9.911, 2.007], [-4.015, 0.0, 2.007], [-6.022, -4.245, 2.007], [0.0, 0.0, 2.007], [-2.007, -4.245, 2.007], [-6.022, 2.833, 4.015], [-10.037, -2.833, 4.015], [-6.022, -8.5, 4.015], [-6.022, -2.833, 4.015], [-2.007, -2.833, 4.015], [-8.029, -7.089, 4.015], [-8.029, -1.422, 4.015], [-4.015, -7.089, 4.015], [-4.015, -1.422, 4.015], [-8.029, 4.245, 4.015], [-8.029, -5.667, 6.022], [-6.022, 1.422, 6.022], [-8.029, 0.0, 6.022], [-10.037, -4.245, 6.022], [-4.015, -5.667, 6.022], [-6.022, -9.911, 6.022], [-4.015, 0.0, 6.022], [-6.022, -4.245, 6.022], [0.0, 0.0, 6.022], [-2.007, -4.245, 6.022], [-8.046, 4.249, 7.984], [-4.031, -1.414, 8.036], [-8.001, -7.074, 8.054], [-8.02, -1.425, 8.057], [-3.982, -7.068, 8.039], [-6.017, 2.888, 7.972], [-5.984, -8.485, 8.036], [-2.009, -2.858, 8.058], [-6.026, -2.867, 8.081], [-10.029, -2.852, 8.064], [-4.0, 0.121, 9.956], [-7.989, -0.028, 10.09], [-8.069, -5.679, 10.107], [-7.991, 5.443, 10.136], [-4.044, -5.743, 10.119], [-6.103, 1.581, 10.042], [-1.93, 1.417, 10.058], [-1.988, -4.25, 10.146], [-6.02, -4.281, 10.125], [-10.049, -4.234, 10.089], [-6.606, 3.697, 11.515], [-1.616, -2.169, 11.519], [-3.896, -1.272, 11.963], [-8.199, -7.002, 12.238], [-3.942, -7.226, 12.114], [-5.755, -2.858, 12.13], [-6.153, -8.498, 12.05], [-7.858, -1.367, 12.208], [-9.863, -2.979, 12.272], [-8.179, -4.809, 14.591], [-5.276, 1.273, 12.945], [-2.061, -5.104, 13.415], [-8.136, 3.019, 13.456], [-5.129, -3.841, 14.304], [-2.436, 1.588, 14.319], [-11.746, -5.204, 13.766], [-2.964, -1.541, 14.807], [-8.158, -8.032, 15.384], [-5.269, -6.919, 14.76], [-7.039, -1.319, 15.163], [-4.764, 0.964, 16.059], [-9.379, 0.404, 16.535], [-7.304, 2.793, 16.416], [-4.318, -4.258, 17.242], [-8.048, -6.214, 17.89], [-10.946, -5.433, 16.735], [-1.809, 1.313, 17.398], [-7.319, -3.328, 17.453], [-10.221, -2.454, 17.523], [-5.099, -7.133, 17.7], [-6.025, -0.664, 18.275], [-5.274, -7.236, 20.552], [-11.24, -5.842, 19.814], [-4.926, 2.084, 20.444], [-3.169, -1.502, 20.403], [-9.131, 0.767, 19.63], [-6.819, -3.491, 20.375], [-8.125, -5.999, 22.958], [-1.864, 1.213, 22.781], [-8.108, 3.077, 23.03], [-6.04, -0.864, 23.06], [-3.772, -4.488, 22.429], [-10.114, -2.687, 22.088]]}}], "notes_on_the_results": {"notes": ["in cells 1 and 2 the two interfaces together are rich in the semiconductor's anions, as the search could choose among a face's endings and add atoms; a real contact with fewer to draw on could have another barrier", "in cell 1 none of the contact's atoms is clear of the semiconductor's, so the Fermi level is the reacted layer's, which needn't be a metal", "the relaxation of cell 2 stopped before it had settled, so those values aren't a fully relaxed interface's", "in all of its cells the two crystals have mixed, so the interface isn't abrupt: the barrier there is that of the mixed layer found, and not of the contact's own crystal and face, and the interface energy includes the heat of that reaction, as far as this thin cell and short search let it go", "the search could add or remove atoms at the chemical potentials given, as if from a reservoir, and the interface energy includes what that gained; had the two crystals been their only source, with pure elements left over or the alloy's proportions shifted, the same cells would give −2.27 J/m², or less if those elements reacted in turn", "in cell 1 the thin contact has sheared, changed its structure or lost its order, as most atoms in its middle have left its crystal's sites, and the interface energy includes what that gained", "the learned potential has this contact's own cell up to 8% from r²SCAN's, so its choice of cells, and the strain energy that the interface energy rests on, are less sure"]}, "run_times": ["structure search with the learned potential PET-MAD, 3 runs (128 to 175 atoms): 457 to 649 s each on 16 vCPUs (AMD EPYC).", "r²SCAN relaxation in our DFT code (128 atoms): 1,842 s on 16 vCPUs (Intel Xeon).", "r²SCAN single point in our DFT code (128 atoms): 630 s on 60 vCPUs (AMD EPYC).", "r²SCAN relaxation in our DFT code (175 atoms): 4,342 s on 60 vCPUs (Intel Xeon).", "r²SCAN single point in our DFT code (175 atoms): 820 s on 60 vCPUs (Intel Xeon)."]}